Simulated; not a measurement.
{"formula": "Sr4Ru3O10", "space_group": "Cmce", "property": "Bader charges", "method": {"name": "r²SCAN, with Bader's analysis of the density", "program": "our DFT code", "known_error": "In our tests on over 100 crystals, our DFT code's and VASP's mean charges of an element differed by 0.01 e in the median, and by about 0.3 e at most, in perchlorates, where our DFT code's match a calculation with all the electrons."}, "notes": ["Sites are numbered by element in the order of the structure's list, and are given only where an element's atoms differ by 0.05 e or more.", "A Bader charge is not an oxidation state: in a salt it's usually smaller, and in an alloy it also counts how the atoms share the space.", "Our own script averages the atoms' charges, and gives any maximum of the density on a bond between two like atoms of a non-metal or metalloid to those atoms.", "Electrons between the atoms, as in an electride, count as an atom's unless the density has a maximum there.", "The remaining notes are on the crystal's structure and ground state.", "Without a U, r²SCAN can turn an insulating oxide or halide with moments into a metal.", "r²SCAN can give a metal moments that are too large, or that the real one lacks, and can choose the wrong order."], "caution": "The crystal's structure or ground state is in some doubt; see the notes after the results.", "structure": {"cell": {"a": 28.708, "b": 5.509, "c": 5.509}, "sites": [["Sr", "8d", 0.2961, 0, 0], ["Sr", "8d", 0.4303, 0, 0], ["Ru", "4a", 0, 0, 0], ["Ru", "8d", 0.1401, 0, 0], ["O", "8d", 0.0686, 0, 0], ["O", "8d", 0.2104, 0, 0], ["O", "8f", 0, 0.2031, 0.2969], ["O", "16g", 0.1389, 0.2145, 0.7146]], "relaxed_in": "r²SCAN", "starting_structure": "a measured one from the Crystallography Open Database"}, "values": {"mean_charges_e": {"Sr": 1.62, "Ru": 1.83, "O": -1.19}, "charges_of_unlike_sites_e": {"Ru1": 1.89, "Ru2": 1.8, "O1": -1.18, "O2": -1.31, "O3": -1.15, "O4": -1.16}, "mean_basin_volumes_Å3": {"Sr": 15.9, "Ru": 10.3, "O": 12.3}}, "ground_state": {"method": "r²SCAN", "program": "our DFT code", "energy_above_hull_meV_per_atom": 0, "magnetic_order": "ferromagnetic", "kind_of_order_is_decided_in_this_method": false}, "notes_on_the_results": {"notes": ["The remaining notes are on the crystal's structure and ground state.", "The magnetic order is undecided, since the lowest states are too close to rank with confidence.", "The ground state leaves out spin–orbit coupling, which is strong on Ru, and can change or remove the moments, and with them the order and any gap."]}, "run_times": {"this_property": ["Our DFT code, r²SCAN single point with Bader charges (34 atoms, 480 k-points, spin-polarised): 93 s on 16 vCPUs (AMD EPYC)."]}}